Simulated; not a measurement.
{"material": "amorphous Hf₀.₇Al₀.₃O₁.₁₃N₀.₄₈ on monolayer MoTe₂", "family": "amorphous insulators on monolayer channels", "design": {"channel": "MoTe2", "host": "Hf", "guest": "Al", "share": 0.3, "nitrogen": 0.3}, "what": "one periodic stack of amorphous Hf₀.₇Al₀.₃O₁.₁₃N₀.₄₈ and monolayer MoTe₂, with two interfaces", "formula": "Al17Hf40Mo12H8N29O66Te24", "method": "A stack is periodic, with one perfect trigonal prismatic sheet of 12 formula units between the two faces of a film of the insulator. The film was melted and quenched alone by the learned potential PET-MAD, with every mass set to 25 u, and four hydrogens on each face, which extra anions balance (two H₂O in an oxide). Restraints kept it within 21 Å, the anions apart, and each hydrogen on an anion near its face. That potential, with D3's dispersion, laid the sheet on the film and set the stack's height. Then r²SCAN+rVV10 relaxed its atoms for up to about eight steps at Γ, and r²SCAN at one other k-point lined up the sheet and the film's middle by the potentials at their atoms. The insulator's edges are medians over 6 cells of the glass alone, which PET-MAD quenched and r²SCAN relaxed. They are from PBE0 with 1/ε∞ of exact exchange, in one snapshot of PET-MAD's zero-point and 300 K vibrations. The sheet is cut from the 2H crystal, as r²SCAN+rVV10 relaxes that. Its edges are the free sheet's in HSE06, each moved as spin–orbit coupling moves r²SCAN's. The code is our DFT code, but for the crystal, the spin–orbit shifts and the glass's ε∞, which are VASP's.", "check_against_measurements": {"summary": "This method failed its check, against 20 barriers for holes by photoemission on MoS₂ and WS₂ of one or more layers. A change of insulator was 1.31 eV off (root mean square), where 0.5 was allowed and predicting no change gives 1.28. The values were 1.0 eV off, and the worst, one each of TiO₂ and ZnO, 2.5 eV. Three changes of channel on silica were 0.95 eV off, against 0.57. Six conduction edges by internal photoemission were from 0.4 eV too low to 1.4 eV too high. These figures are from before hydrogen was tethered to the anions in the melt. The channel's gap, which the barrier for electrons subtracts, is unchecked, as are the density, the permittivity and the bonds.", "properties": {}}, "caveats": ["The barriers rest on the dipoles of the film's faces, which the potential and the assumed amount of hydrogen set, and the standard errors leave that out. The potential feels no long-range field, and nothing keeps a film unpolarised. So a stack's barriers are for the film's middle, between faces whose own can differ by 2 eV. An insulator that is grown on a sheet may meet it quite differently, and its screening of the sheet's gap isn't included.", "A stack has a gap if r²SCAN gives it over 0.3 eV at its one k-point. The others are averaged in, and the mean is unsound if they are the majority.", "By our own rule, a cell is partly crystallised if its cations' strongest Bragg peak is over half a perfect crystal's. Glassy ones have 0.15 to 0.4 of it, and some lie between.", "The hybrid's gaps of these glasses can miss those of real films by about 2 eV either way. Silica's is 9.9 eV against a measured 8.9 (Afanas'ev and Stesmans, 2000).", "The quick quench leaves defects in some films, such as molecules of water, or silicon with under four anions."], "this_stack": {"electron_barrier_ev": 1.336, "hole_barrier_ev": 1.864, "r2scan_gap_at_one_k_point_ev": 1.517}, "mean_of_all_stacks": {"electron_barrier_ev": 1.468, "hole_barrier_ev": 1.733, "percent_with_a_gap": 100.0}, "partly_crystallised": false, "strongest_bragg_peak_of_the_cations": 0.153, "closest_pair_across_without_hydrogen": {"atoms": "Te–O", "angstrom": 3.09}, "hydrogens_on_no_anion": 0, "oxygens_with_two_or_more_hydrogens": 0, "quench_ps": 14.7, "structure_from_learned_potential": {"lattice_angstrom": [[12.271, 0.0, 0.0], [-6.135, 10.627, 0.0], [0.0, 0.0, 26.081]], "sites_fractional": [["Mo", 0.1697, 0.669, 0.0655], ["Te", 0.8368, 0.3364, 0.9959], ["Te", 0.8351, 0.3351, 0.1334], ["Mo", 0.3356, 0.0013, 0.0654], ["Te", 0.0028, 0.6697, 0.9967], ["Te", 0.0023, 0.6681, 0.1343], ["Mo", 0.1687, 0.1688, 0.0652], ["Te", 0.8374, 0.8365, 0.9976], ["Te", 0.8346, 0.8347, 0.1348], ["Mo", 0.3343, 0.5005, 0.0644], ["Te", 0.0013, 0.1675, 0.9962], ["Te", 0.0035, 0.1696, 0.135], ["Mo", 0.5017, 0.8351, 0.0652], ["Te", 0.168, 0.5016, 0.9959], ["Te", 0.169, 0.5013, 0.1336], ["Mo", 0.5024, 0.3359, 0.0646], ["Te", 0.1683, 0.001, 0.9968], ["Te", 0.17, 0.0031, 0.1346], ["Mo", 0.6686, 0.6688, 0.0654], ["Te", 0.3347, 0.3341, 0.9953], ["Te", 0.3364, 0.3358, 0.1336], ["Mo", 0.8369, 0.0026, 0.066], ["Te", 0.5016, 0.6684, 0.9964], ["Te", 0.4993, 0.666, 0.1331], ["Mo", 0.6698, 0.1695, 0.064], ["Te", 0.3356, 0.8349, 0.9964], ["Te", 0.3362, 0.8352, 0.135], ["Mo", 0.8357, 0.5025, 0.0652], ["Te", 0.5014, 0.1678, 0.996], ["Te", 0.5038, 0.1691, 0.133], ["Mo", 0.0027, 0.8358, 0.0662], ["Te", 0.6696, 0.5032, 0.996], ["Te", 0.6685, 0.5016, 0.1339], ["Mo", 0.0022, 0.3346, 0.0652], ["Te", 0.6702, 0.0007, 0.9963], ["Te", 0.6686, 0.0041, 0.1329], ["N", 0.1262, 0.1914, 0.8663], ["Hf", 0.9388, 0.028, 0.6819], ["O", 0.0403, 0.7533, 0.5196], ["N", 0.4938, 0.605, 0.412], ["N", 0.6918, 0.6381, 0.5123], ["O", 0.8904, 0.868, 0.5975], ["N", 0.7594, 0.6297, 0.6277], ["O", 0.6629, 0.4874, 0.4282], ["O", 0.0139, 0.832, 0.3304], ["N", 0.2306, 0.9195, 0.5739], ["Hf", 0.2607, 0.8164, 0.7006], ["O", 0.5662, 0.0235, 0.716], ["Hf", 0.6941, 0.7217, 0.718], ["N", 0.9831, 0.662, 0.8313], ["O", 0.6741, 0.239, 0.3481], ["O", 0.5137, 0.7592, 0.8417], ["Al", 0.1614, 0.2392, 0.7236], ["N", 0.9611, 0.2737, 0.4379], ["Al", 0.9011, 0.8897, 0.3267], ["Hf", 0.3625, 0.5135, 0.3536], ["O", 0.6315, 0.83, 0.2293], ["Hf", 0.037, 0.4227, 0.3783], ["Al", 0.1322, 0.9659, 0.2947], ["Al", 0.475, 0.7711, 0.5567], ["Hf", 0.4907, 0.7914, 0.2761], ["N", 0.921, 0.4816, 0.4137], ["O", 0.3161, 0.3254, 0.698], ["O", 0.3975, 0.3389, 0.8118], ["N", 0.0963, 0.7323, 0.6466], ["O", 0.7836, 0.5438, 0.3438], ["Hf", 0.8619, 0.1206, 0.3885], ["Al", 0.7389, 0.3038, 0.5976], ["Hf", 0.1522, 0.7231, 0.569], ["Hf", 0.2831, 0.6668, 0.4613], ["O", 0.7075, 0.2865, 0.4596], ["O", 0.7559, 0.7558, 0.3241], ["Hf", 0.9205, 0.7241, 0.7715], ["Hf", 0.481, 0.5586, 0.4902], ["O", 0.4046, 0.9984, 0.3534], ["N", 0.8782, 0.6013, 0.7131], ["N", 0.6215, 0.8231, 0.7482], ["Hf", 0.975, 0.6598, 0.3619], ["O", 0.9301, 0.8904, 0.492], ["O", 0.5752, 0.8544, 0.3409], ["O", 0.0599, 0.5711, 0.3268], ["Hf", 0.6935, 0.7222, 0.5834], ["Al", 0.1612, 0.9829, 0.7229], ["O", 0.1883, 0.2095, 0.445], ["O", 0.7243, 0.7847, 0.4217], ["N", 0.2341, 0.5845, 0.8262], ["N", 0.144, 0.3206, 0.7784], ["Hf", 0.7322, 0.389, 0.3905], ["Hf", 0.3878, 0.2719, 0.3256], ["O", 0.7777, 0.0871, 0.3211], ["O", 0.0895, 0.2052, 0.6614], ["O", 0.2793, 0.1796, 0.6164], ["O", 0.2415, 0.9486, 0.2617], ["O", 0.4999, 0.641, 0.5647], ["Hf", 0.9403, 0.7728, 0.6501], ["O", 0.4363, 0.4168, 0.616], ["N", 0.4438, 0.2288, 0.26], ["Hf", 0.4088, 0.0131, 0.5364], ["Hf", 0.5759, 0.822, 0.4172], ["Hf", 0.6585, 0.6096, 0.369], ["O", 0.4524, 0.1238, 0.6018], ["O", 0.5917, 0.7235, 0.6524], ["O", 0.8034, 0.2585, 0.5488], ["O", 0.3329, 0.1291, 0.5245], ["Hf", 0.4298, 0.7338, 0.7751], ["Hf", 0.0837, 0.1722, 0.3125], ["O", 0.9001, 0.0983, 0.7398], ["O", 0.2092, 0.3195, 0.5597], ["N", 0.3133, 0.0043, 0.6904], ["O", 0.4566, 0.085, 0.459], ["Hf", 0.6934, 0.8092, 0.8327], ["Hf", 0.5176, 0.1265, 0.6764], ["Al", 0.6188, 0.1183, 0.4599], ["O", 0.1092, 0.8288, 0.7493], ["O", 0.0928, 0.9668, 0.6587], ["N", 0.4692, 0.3793, 0.5015], ["N", 0.0036, 0.0012, 0.27], ["N", 0.3675, 0.5659, 0.7389], ["N", 0.5705, 0.2968, 0.7055], ["O", 0.9051, 0.6969, 0.4313], ["Hf", 0.4412, 0.2858, 0.5753], ["O", 0.5413, 0.9014, 0.5989], ["O", 0.7493, 0.7022, 0.792], ["O", 0.5071, 0.4679, 0.3326], ["O", 0.0024, 0.2712, 0.3363], ["Al", 0.2047, 0.4877, 0.7649], ["O", 0.0762, 0.0715, 0.541], ["Hf", 0.6103, 0.0571, 0.3375], ["Hf", 0.4638, 0.3592, 0.7411], ["N", 0.1978, 0.9986, 0.4413], ["Hf", 0.5944, 0.9017, 0.6795], ["N", 0.5786, 0.5279, 0.7115], ["Al", 0.2208, 0.6785, 0.3526], ["O", 0.4849, 0.7631, 0.488], ["N", 0.2045, 0.108, 0.3382], ["O", 0.2551, 0.4612, 0.6363], ["Hf", 0.9069, 0.371, 0.4894], ["Hf", 0.1417, 0.6691, 0.8005], ["O", 0.6367, 0.3588, 0.5733], ["Al", 0.8991, 0.965, 0.5441], ["O", 0.4035, 0.6121, 0.2929], ["Al", 0.3536, 0.9289, 0.2917], ["N", 0.2237, 0.545, 0.3897], ["O", 0.0441, 0.3647, 0.531], ["O", 0.2577, 0.3375, 0.3208], ["O", 0.6693, 0.1556, 0.6276], ["Hf", 0.0056, 0.5489, 0.6722], ["O", 0.6985, 0.7242, 0.8961], ["N", 0.1513, 0.7423, 0.4019], ["Al", 0.8142, 0.7525, 0.4649], ["O", 0.3888, 0.7922, 0.4049], ["O", 0.7233, 0.8886, 0.548], ["O", 0.3104, 0.8127, 0.7755], ["O", 0.8504, 0.9702, 0.8392], ["N", 0.9676, 0.0331, 0.3738], ["Hf", 0.2012, 0.4899, 0.5673], ["O", 0.4588, 0.2613, 0.392], ["Hf", 0.0752, 0.2254, 0.5065], ["Hf", 0.6802, 0.4684, 0.5046], ["O", 0.8967, 0.1089, 0.5363], ["Hf", 0.9971, 0.1098, 0.8051], ["Al", 0.9893, 0.6345, 0.4695], ["O", 0.3086, 0.7682, 0.2991], ["N", 0.1127, 0.0831, 0.7533], ["Hf", 0.7142, 0.4833, 0.676], ["O", 0.1051, 0.5908, 0.4949], ["O", 0.3062, 0.6934, 0.564], ["Al", 0.2405, 0.2994, 0.627], ["Al", 0.2469, 0.3032, 0.8265], ["O", 0.0811, 0.5373, 0.6026], ["Al", 0.2468, 0.0255, 0.6277], ["O", 0.2989, 0.5225, 0.4963], ["Hf", 0.3055, 0.9168, 0.4181], ["O", 0.5084, 0.9732, 0.2699], ["Al", 0.1222, 0.0661, 0.4027], ["Hf", 0.3616, 0.2135, 0.4556], ["N", 0.6672, 0.0302, 0.4165], ["O", 0.8617, 0.511, 0.5096], ["Hf", 0.4304, 0.5466, 0.6694], ["O", 0.8275, 0.4154, 0.6442], ["O", 0.777, 0.0026, 0.6446], ["O", 0.3105, 0.8467, 0.4921], ["O", 0.5929, 0.0496, 0.522], ["N", 0.8848, 0.8416, 0.7102], ["Hf", 0.1224, 0.9472, 0.5137], ["N", 0.1153, 0.5675, 0.7341], ["Hf", 0.7245, 0.059, 0.5743], ["O", 0.4002, 0.7835, 0.6863], ["H", 0.969, 0.9761, 0.2339], ["H", 0.3946, 0.1467, 0.2405], ["H", 0.7022, 0.9142, 0.2293], ["H", 0.5258, 0.2858, 0.2416], ["H", 0.2679, 0.5741, 0.8601], ["H", 0.1341, 0.1492, 0.8982], ["H", 0.9363, 0.62, 0.8641], ["H", 0.6233, 0.6502, 0.9072]]}, "structure_after_r2scan": {"lattice_angstrom": [[12.271, 0.0, 0.0], [-6.135, 10.627, 0.0], [0.0, 0.0, 26.081]], "sites_fractional": [["Mo", 0.1744, 0.6989, 0.072], ["Te", 0.8415, 0.3679, 0.0021], ["Te", 0.8389, 0.3653, 0.141], ["Mo", 0.338, 0.0301, 0.0712], ["Te", 0.0063, 0.6994, 0.0036], ["Te", 0.0067, 0.6993, 0.1408], ["Mo", 0.175, 0.1998, 0.0716], ["Te", 0.8399, 0.8662, 0.0033], ["Te", 0.8405, 0.8656, 0.1414], ["Mo", 0.336, 0.5293, 0.0717], ["Te", 0.0057, 0.1989, 0.0037], ["Te", 0.0076, 0.2, 0.1407], ["Mo", 0.5065, 0.8679, 0.0718], ["Te", 0.1722, 0.5322, 0.0023], ["Te", 0.1726, 0.5324, 0.1415], ["Mo", 0.5058, 0.3677, 0.0716], ["Te", 0.1723, 0.0322, 0.0023], ["Te", 0.1746, 0.0337, 0.1407], ["Mo", 0.6739, 0.6995, 0.0729], ["Te", 0.3394, 0.3658, 0.002], ["Te", 0.3394, 0.3655, 0.1413], ["Mo", 0.8386, 0.0311, 0.0726], ["Te", 0.5059, 0.6986, 0.0039], ["Te", 0.5016, 0.6973, 0.1401], ["Mo", 0.6764, 0.1999, 0.0704], ["Te", 0.3395, 0.8649, 0.0023], ["Te", 0.3398, 0.8657, 0.141], ["Mo", 0.8384, 0.5314, 0.0722], ["Te", 0.5063, 0.1995, 0.0028], ["Te", 0.5083, 0.1987, 0.1379], ["Mo", 0.007, 0.8674, 0.0721], ["Te", 0.6731, 0.5336, 0.0034], ["Te", 0.6722, 0.5316, 0.1417], ["Mo", 0.0064, 0.3678, 0.0721], ["Te", 0.6743, 0.0315, 0.0021], ["Te", 0.6734, 0.0347, 0.1407], ["N", 0.1219, 0.1898, 0.8647], ["Hf", 0.9381, 0.0222, 0.6805], ["O", 0.038, 0.745, 0.5173], ["N", 0.4906, 0.5963, 0.4095], ["N", 0.6876, 0.63, 0.5102], ["O", 0.8894, 0.8626, 0.596], ["N", 0.7608, 0.624, 0.6239], ["O", 0.6628, 0.4813, 0.4271], ["O", 0.0126, 0.8262, 0.3294], ["N", 0.2275, 0.9099, 0.5732], ["Hf", 0.2562, 0.8069, 0.6995], ["O", 0.5675, 0.0179, 0.7154], ["Hf", 0.691, 0.7148, 0.7179], ["N", 0.9807, 0.6538, 0.8293], ["O", 0.684, 0.2316, 0.3472], ["O", 0.5149, 0.7549, 0.8407], ["Al", 0.1614, 0.2339, 0.7219], ["N", 0.9612, 0.2692, 0.4357], ["Al", 0.8994, 0.8836, 0.3258], ["Hf", 0.3613, 0.5082, 0.3492], ["O", 0.655, 0.8497, 0.234], ["Hf", 0.0341, 0.4153, 0.3757], ["Al", 0.1304, 0.9593, 0.2929], ["Al", 0.4717, 0.7618, 0.5545], ["Hf", 0.4942, 0.7875, 0.2718], ["N", 0.9195, 0.4757, 0.4123], ["O", 0.3168, 0.322, 0.6966], ["O", 0.3937, 0.3295, 0.8092], ["N", 0.0946, 0.7236, 0.6452], ["O", 0.7815, 0.5345, 0.3422], ["Hf", 0.8599, 0.1141, 0.3864], ["Al", 0.7371, 0.2938, 0.5965], ["Hf", 0.1495, 0.7148, 0.5665], ["Hf", 0.279, 0.6576, 0.4592], ["O", 0.7053, 0.2797, 0.4584], ["O", 0.7553, 0.748, 0.3235], ["Hf", 0.9173, 0.7152, 0.7696], ["Hf", 0.4785, 0.5509, 0.488], ["O", 0.4053, 0.9903, 0.3515], ["N", 0.8759, 0.595, 0.7097], ["N", 0.6199, 0.8181, 0.7465], ["Hf", 0.9717, 0.6526, 0.3599], ["O", 0.9283, 0.8825, 0.4903], ["O", 0.5683, 0.8444, 0.3388], ["O", 0.0547, 0.5629, 0.3241], ["Hf", 0.6913, 0.7157, 0.5818], ["Al", 0.159, 0.9764, 0.7217], ["O", 0.1906, 0.2041, 0.4429], ["O", 0.7207, 0.7765, 0.4201], ["N", 0.2347, 0.5788, 0.825], ["N", 0.1437, 0.3165, 0.7762], ["Hf", 0.7307, 0.3808, 0.3891], ["Hf", 0.3867, 0.2652, 0.3251], ["O", 0.7749, 0.0699, 0.3184], ["O", 0.0899, 0.1995, 0.6598], ["O", 0.2782, 0.1715, 0.6153], ["O", 0.2397, 0.9411, 0.2605], ["O", 0.4964, 0.6321, 0.5633], ["Hf", 0.9396, 0.7662, 0.6484], ["O", 0.435, 0.4091, 0.614], ["N", 0.4558, 0.2208, 0.2637], ["Hf", 0.4067, 0.004, 0.5351], ["Hf", 0.5726, 0.8146, 0.4151], ["Hf", 0.6563, 0.601, 0.3679], ["O", 0.4495, 0.1125, 0.6004], ["O", 0.5903, 0.7157, 0.6512], ["O", 0.8031, 0.2508, 0.5474], ["O", 0.3312, 0.1197, 0.5232], ["Hf", 0.4303, 0.7313, 0.7747], ["Hf", 0.0817, 0.1662, 0.3109], ["O", 0.9008, 0.097, 0.7372], ["O", 0.2093, 0.3116, 0.5582], ["N", 0.3107, 0.9963, 0.6897], ["O", 0.4546, 0.0782, 0.4572], ["Hf", 0.6933, 0.8019, 0.8331], ["Hf", 0.5149, 0.1168, 0.675], ["Al", 0.6165, 0.1114, 0.458], ["O", 0.1038, 0.8218, 0.7478], ["O", 0.0905, 0.9601, 0.6576], ["N", 0.4683, 0.3702, 0.5003], ["N", 0.0013, 0.9943, 0.2693], ["N", 0.3683, 0.5645, 0.7374], ["N", 0.5679, 0.2886, 0.701], ["O", 0.9028, 0.6901, 0.4293], ["Hf", 0.44, 0.2771, 0.5744], ["O", 0.539, 0.8925, 0.5961], ["O", 0.747, 0.6945, 0.7912], ["O", 0.5044, 0.4598, 0.3313], ["O", 0.996, 0.2618, 0.334], ["Al", 0.2049, 0.4839, 0.7629], ["O", 0.0761, 0.0645, 0.5387], ["Hf", 0.6097, 0.0481, 0.3349], ["Hf", 0.4636, 0.3497, 0.7391], ["N", 0.1979, 0.9917, 0.4396], ["Hf", 0.5934, 0.8963, 0.6778], ["N", 0.5778, 0.5189, 0.7095], ["Al", 0.2154, 0.6695, 0.3487], ["O", 0.4827, 0.7526, 0.4861], ["N", 0.2038, 0.1023, 0.3364], ["O", 0.2543, 0.454, 0.6349], ["Hf", 0.9077, 0.3651, 0.4884], ["Hf", 0.1402, 0.661, 0.8004], ["O", 0.636, 0.3512, 0.573], ["Al", 0.8983, 0.9582, 0.5421], ["O", 0.4065, 0.6071, 0.2886], ["Al", 0.353, 0.9214, 0.2895], ["N", 0.222, 0.5386, 0.3861], ["O", 0.0438, 0.3564, 0.5293], ["O", 0.2541, 0.3306, 0.3184], ["O", 0.6661, 0.1446, 0.6255], ["Hf", 0.0035, 0.5406, 0.6705], ["O", 0.7049, 0.7254, 0.8974], ["N", 0.1499, 0.7339, 0.3993], ["Al", 0.8114, 0.7451, 0.4633], ["O", 0.389, 0.7873, 0.4048], ["O", 0.7229, 0.8818, 0.5455], ["O", 0.3069, 0.8052, 0.7743], ["O", 0.8482, 0.965, 0.8364], ["N", 0.9677, 0.0288, 0.3728], ["Hf", 0.1995, 0.4817, 0.5659], ["O", 0.4603, 0.2556, 0.3904], ["Hf", 0.0765, 0.2189, 0.5046], ["Hf", 0.6782, 0.4608, 0.5037], ["O", 0.8963, 0.1017, 0.5331], ["Hf", 0.9942, 0.1056, 0.8029], ["Al", 0.9849, 0.6253, 0.4674], ["O", 0.309, 0.761, 0.2972], ["N", 0.1093, 0.0766, 0.7513], ["Hf", 0.7118, 0.476, 0.6714], ["O", 0.1004, 0.5808, 0.492], ["O", 0.3028, 0.6842, 0.5602], ["Al", 0.2411, 0.293, 0.6254], ["Al", 0.2449, 0.2973, 0.8248], ["O", 0.079, 0.5292, 0.6005], ["Al", 0.2447, 0.0175, 0.6266], ["O", 0.2954, 0.5126, 0.4936], ["Hf", 0.3041, 0.9075, 0.4158], ["O", 0.5073, 0.9663, 0.2672], ["Al", 0.1225, 0.0601, 0.401], ["Hf", 0.3621, 0.2043, 0.4545], ["N", 0.6648, 0.023, 0.4143], ["O", 0.8596, 0.5037, 0.5084], ["Hf", 0.429, 0.5388, 0.6687], ["O", 0.8264, 0.4063, 0.6425], ["O", 0.7757, 0.9958, 0.6426], ["O", 0.3052, 0.8386, 0.4907], ["O", 0.591, 0.0415, 0.5197], ["N", 0.8807, 0.8339, 0.7084], ["Hf", 0.1208, 0.9392, 0.5118], ["N", 0.1172, 0.5669, 0.7324], ["Hf", 0.7235, 0.0512, 0.5717], ["O", 0.3985, 0.7813, 0.6834], ["H", 0.9655, 0.9713, 0.2332], ["H", 0.4044, 0.1453, 0.2409], ["H", 0.7254, 0.9272, 0.2466], ["H", 0.5431, 0.2729, 0.2487], ["H", 0.264, 0.5596, 0.8584], ["H", 0.1255, 0.1454, 0.8969], ["H", 0.9313, 0.611, 0.8615], ["H", 0.6391, 0.6473, 0.911]]}, "definitions": "The barrier for holes is the channel's valence edge less the insulator's, and that for electrons is the insulator's conduction edge less the channel's. By our own rule, the glass's valence edge passes over one filled level for every 20 anions, which in oxides usually puts it 0.2 to 0.7 eV under the highest, and with nitrogen can put it further. Its conduction edge passes over up to as many empty levels that are spread over fewer than ten atoms.", "run_times": ["r²SCAN and HSE06 on the channel in our DFT code, 2 runs (3 to 12 atoms): 17 to 235 s each on 16 vCPUs (AMD EPYC, Intel Xeon).", "melt, quench and vibrations of the glass with PET-MAD, 6 runs (107 atoms): 2,194 to 2,642 s each on 4 vCPUs (AMD EPYC).", "r²SCAN relaxation of the glass in our DFT code, 6 runs (107 atoms): 105 to 337 s each on 16 vCPUs (AMD EPYC, Intel Xeon).", "levels of the glass in our DFT code, once with HSE06 and twice with dielectric-dependent PBE0, 6 runs (107 atoms): 525 to 742 s each on 16 vCPUs (AMD EPYC, Intel Xeon).", "melt and quench of the film with PET-MAD, 16 runs (160 atoms): 1,606 to 3,348 s each on 4 vCPUs (AMD EPYC, Intel Xeon).", "relaxation of the sheet on the film with PET-MAD and D3, 16 runs (196 atoms): 418 to 802 s each on 4 vCPUs (AMD EPYC, Intel Xeon).", "r²SCAN+rVV10 relaxation of the stack in our DFT code, 16 runs (196 atoms): 125 to 817 s each on 16 vCPUs (AMD EPYC, Intel Xeon)."]}